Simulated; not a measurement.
{"step": "CH2OH* → HCHO* + H*", "face": "Ir(111)", "about": "Part of a network of reactions for the thermal atomic layer deposition of Ir on itself. The slab was cut from the crystal at rev-vdW-DF2's lattice (a = 3.859 Å), and is 11.1 Å thick, with its lowest 67% of atoms held. In rev-vdW-DF2's tests of this slab with Cl, CO and an adatom, a finer k-mesh than the energies' moved an energy of adsorption by up to 0.02 eV (1.0%), a wider cell (where the site was the same) by 0.05 eV (2.3%), and more held layers by 0.06 eV (2.9%), where the percentages are of those energies' mean size.", "method": "Plane-wave PAW DFT in our DFT code. rev-vdW-DF2 made the structures and vibrations, from starts that learned potentials proposed, and r²SCAN+rVV10, optB88-vdW and RPBE are single points on those structures. optB88-vdW is close kin to rev-vdW-DF2, so their agreement shows little, and RPBE has no dispersion, so it binds large fragments too weakly. A star marks what is adsorbed. Each fragment is alone in its cell on a clean face, where a film that grows is crowded and rough. Energies are electronic, with no zero-point energy unless they say so. The slab is Ir96, with its lowest 64 atoms held, in a cell of 1.03 nm² by 27.5 Å, with a dipole correction. Its k-mesh is 2×2 shifted for structures and 3×3 shifted for energies, which are extrapolated from a Gaussian smearing of 0.2 eV. Each energy had a search for lower electronic states. rev-vdW-DF2's also tested for a magnet, and the other methods have spin only where it found one. Wavenumbers are with the slab held still, so by the reduced mass the stretch of a bond to one of its atoms is too low, by up to about half where that atom is much the lighter. Reactants and products are each at their lowest found, and apart, from runs that aren't among those timed here. Atoms count as bonded within 1.22 times the sum of their covalent radii plus 0.1 Å, and hollows of different stacking aren't told apart.", "search": "The learned potential PET-MAD began 18 scans and 40 guesses with the bonds half made, and refined the lowest, which it also tried at 24 other places. Another learned potential climbed from 32 copies of the lowest tops. DFT tried 1 of the lowest paths, and a lower one may exist. Moves between sites and conformers are taken to be faster than the step. One calculator jumped between all these structures, which is the likely cause of any warning on its trajectory's energy.", "known_errors": ["Against 15 barriers of small molecules on Ru, Rh, Ir and NiAl, derived from measurements (three are those of functionals that match molecular beams, one of them RPBE), the mean absolute error was 0.41 eV (46% of the mean size) in rev-vdW-DF2, 0.50 (55%) in r²SCAN+rVV10, 0.35 (39%) in optB88-vdW and 0.16 (18%) in RPBE. On average rev-vdW-DF2 put the 7 from the gas 0.56 eV (77%) too low, the 5 splittings on the surface 0.29 eV (31%) too low and the 3 recombinations 0.28 eV (22%) too high. In rev-vdW-DF2, 29 differences between them of over 0.2 eV (0.87 on average) were 58% off, and 86% had the right sign. So rev-vdW-DF2 missed our pass mark (0.2 eV and 25%, with differences under 50% off and 85% right in sign). RPBE met it. Trends between faces are barely tested. No measured case had a halogen, a precursor or a large ligand, or was on Mo or a silicide.", "A random 162 steps were searched again on PET-MAD alone, about three times as hard and from another seed. In rev-vdW-DF2 its top was over 0.1 eV lower (about 14% of a typical barrier) in 24, and that much higher in 11. Only 10 of the lower ones were converged saddles that lead to the products, and those were at most 0.5 eV lower.", "As a test of the program alone, VASP made r²SCAN+rVV10 single points on the same structures for 1099 steps of smaller fragments without spin. Its barriers differed from our DFT code's by a mean 0.004 eV (0.6% of their mean size), and by at most 0.03."], "outcome": "The top is a saddle that was converged on DFT's forces, with a negative curvature along its mode. DFT relaxations from its two sides gave the structures before and after it. Those could stop at 0.05 eV/Å, so either may be a shelf and no true minimum.", "top_above_the_reactants_eV": {"rev-vdW-DF2": 0.7, "r²SCAN+rVV10": 0.78, "optB88-vdW": 0.73, "RPBE": 0.77, "range": "0.08 eV, 11% of their mean size (0.08 eV without RPBE)"}, "reaction_energy_eV": {"rev-vdW-DF2": 0.01, "r²SCAN+rVV10": -0.02, "optB88-vdW": 0.03, "RPBE": 0.12, "range": "0.14 eV, of values near zero (0.05 eV without RPBE)", "signs": "too near zero to tell"}, "rates": {"about": "By transition-state theory, at kT/h over the highest in free energy of the top and the two sides, with no tunnelling, diffusion or count of equivalent paths. Where two fragments meet, a constant is per site, and is to be multiplied by both coverages. The adsorbate's atoms vibrate harmonically on a rigid slab, with imaginary modes and those under 50 cm⁻¹ raised to that, which understates the entropy of what is loosely bound.", "°C": [200, 300, 400], "forward": {"rev-vdW-DF2_zero_point_change_to_the_top_eV": -0.19, "rev-vdW-DF2_prefactor_over_the_top_at_300_°C_per_s": "3.8e+12", "log10_rate_constant_per_s": {"rev-vdW-DF2": [7.2, 8.1, 8.8], "r²SCAN+rVV10": [6.3, 7.4, 8.2], "optB88-vdW": [6.8, 7.8, 8.6], "RPBE": [6.4, 7.5, 8.3], "range": [0.9, 0.7, 0.6], "range_without_RPBE": [0.9, 0.7, 0.6]}}, "backward": {"rev-vdW-DF2_zero_point_change_to_the_top_eV": -0.06, "rev-vdW-DF2_prefactor_over_the_top_at_300_°C_per_s": "6.1e+12", "log10_rate_constant_per_s": {"rev-vdW-DF2": [6.2, 7.3, 8.2], "r²SCAN+rVV10": [4.9, 6.3, 7.3], "optB88-vdW": [5.9, 7.1, 8.0], "RPBE": [6.5, 7.6, 8.4], "range": [1.6, 1.3, 1.1], "range_without_RPBE": [1.3, 1.0, 0.9]}}}, "in_rev-vdW-DF2": {"apart": {"CH2OH*": "C to 1 Ir; O to 1 Ir", "HCHO*": "C to 1 Ir; O to 2 Ir", "H*": "H to 1 Ir"}, "along_the_path": {"before": {"eV_against_the_top_on_the_structures_mesh": -0.69, "parting_O4–H5_Å": 0.98, "bonded": "C to 1 Ir; O to 1 Ir"}, "top": {"eV_against_the_top_on_the_structures_mesh": 0.0, "parting_O4–H5_Å": 1.43, "bonded": "C to 1 Ir; O to 1 Ir; H to 1 Ir"}, "after": {"eV_against_the_top_on_the_structures_mesh": -0.52, "parting_O4–H5_Å": 2.83, "bonded": "C to 1 Ir; O to 1 Ir; H to 1 Ir"}}, "at_the_top": {"bonds_to_the_slab_Å": {"C1–Ir(s)": [2.12], "O4–Ir(s)": [2.12], "H5–Ir(s)": [1.75]}, "own_bonds_Å": {"C1–H2": 1.1, "C1–H3": 1.1, "C1–O4": 1.41}, "bader_charge_e": -0.23, "bader_charges_e": {"C1": 0.36, "H2": 0.05, "H3": 0.04, "O4": -0.89, "H5": 0.21}, "work_function_eV": {"clean": 5.75, "with_it": 5.55}, "d_band_centre_of_the_bonded_atoms_when_clean_eV": -2.13, "largest_move_of_a_slab_atom_Å": 0.11, "wavenumbers_cm-1": "1034i 166 210 300 390 532 677 835 911 1125 1137 1164 1392 2911 2983", "structure_Å": "C1 0.00 0.00 2.09; H2 -0.30 -0.88 2.68; H3 0.91 0.47 2.49; O4 -1.04 0.95 2.05; H5 -2.08 0.12 1.53; Ir(s) 0.31 -0.66 0.10; Ir(s) -1.07 1.70 0.07; Ir(s) -2.51 -0.67 0.04"}}, "run_times": ["a search for a fragment's poses with the learned potential PET-MAD (101 atoms): 215 s on 16 vCPUs (AMD EPYC).", "a search for a step's saddles with the learned potential PET-MAD (101 atoms): 889 s on 16 vCPUs (AMD EPYC).", "rev-vdW-DF2 search for a saddle and its ends in our DFT code, with the learned potential PET-MAD choosing the steps (101 atoms): 477 s on 16 vCPUs (AMD EPYC).", "rev-vdW-DF2 relaxation of a slab in our DFT code (96 atoms): 58 s on 16 vCPUs (AMD EPYC).", "rev-vdW-DF2 single point on a slab in our DFT code, with a search for lower electronic states, 3 runs (96 to 101 atoms): 30 to 494 s each on 16 vCPUs (AMD EPYC).", "r²SCAN+rVV10 single point on a slab in our DFT code, with a search for lower electronic states, 2 runs (96 to 101 atoms): 206 to 255 s each on 16 vCPUs (AMD EPYC).", "optB88-vdW single point on a slab in our DFT code, with a search for lower electronic states, 2 runs (96 to 101 atoms): 52 to 82 s each on 16 vCPUs (AMD EPYC).", "RPBE single point on a slab in our DFT code, with a search for lower electronic states, 2 runs (96 to 101 atoms): 39 to 69 s each on 16 vCPUs (AMD EPYC).", "searches for saddles and their ends with a learned potential, and not DFT (101 atoms): 9 s on one shared H100.", "rev-vdW-DF2 force constants of an adsorbate by finite differences in our DFT code (101 atoms): 629 s on 16 vCPUs (AMD EPYC)."]}